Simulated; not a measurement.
{"property": "core-level binding energies and their shifts (XPS)", "surface": "Ru(0001), with a quarter layer of O in hcp hollows (2×2)", "species": "HNEtMe (ethylmethylamine), adsorbed whole. Its N is bonded to 1 Ru of the surface.", "structure_from": "r²SCAN+rVV10 in our DFT code relaxed it, after a search with a learned potential. It's the lowest structure found in which the adsorbate stays whole, and its reactions, which may lead lower, weren't searched for. In that functional it lies at -1.66 eV from the clean slab and the free adsorbate.", "series": ["Core levels after adsorption of the secondary amines on Ru(0001), with a quarter layer of O in hcp hollows (2×2), changing the alkyl groups", "Core levels after adsorption of HNEtMe on the metals, nitrides and oxides that meet in selective deposition, changing the surface", "Core levels after adsorption of HNEtMe on Ru(0001), changing how the surface is ended"], "slab": "The slab was cut from the bulk crystal, with 4 atomic layers. The lowest 2 are held at the bulk's places. Here its cell has 64 Ru, 4 O, 3 C, N and 9 H in all, on 1.01 nm², which makes 0.99 of the added species per nm².", "definition": "A binding energy is the energy that takes one electron out of that atom's core shell, with the other electrons relaxed and the nuclei held, as in the main line of an X-ray photoelectron spectrum (XPS). It counts from the Fermi level. For a shift from a gas, the clean face's work function is added. A shift is this line less the other, so that a positive one is a higher binding energy. Its initial-state part is the change in the depth of the shell's Kohn–Sham level without a hole, and its final-state part is the rest, which is negative where the hole is better screened. Satellites, multiplets and vibrations are left out.", "method": "Plane-wave PAW DFT in VASP 6.6.1, in r²SCAN, RPBE and PBEsol, all on that one structure, with a cutoff of 450 eV, real-space projectors, Gaussian smearing of 0.15 eV, a shifted 3×3 mesh, and the Coulomb kernel cut off across the vacuum. The PAW files are Ru, O, C, N_GW and H. Each energy is the difference of two self-consistent total energies, with and without the hole (ΔSCF). The hole is spherical and has no spin, and the rest of the core is frozen. The runs have no spin. The electron goes to the Fermi level. Our own classical correction, for a charge and its mirror image with the calculated dipole, takes out the repulsion of the hole's periodic images. Charges are Bader's, from critic2, and count the hole's own. They're only a rough guide to a shift, since a hole makes its atom's basin swell, and the border between two atoms of one element moves easily. So a species' gain of Bader electrons overstates what the hole draws from the slab, most of all where its atom is bonded to the surface. A bond here is a distance within about 0.4 Å of the sum of two covalent radii.", "scale": "The calculation gives only differences, so each functional is made to match one measured line of each element, which no shift depends on: N 1s at 405.52 eV in NH3 gas (as given by Jana and Herbert, 2023); C 1s at 290.84 eV in CH4 gas (as given by Wang and Chong, 2025); Ru 3d5/2 at 280 eV from the Fermi level in ruthenium (as given by the X-Ray Data Booklet).", "known_errors": "Our lab check was on faces of metals, clean and with atoms or small molecules. r²SCAN missed 19 measured shifts of the substrate's own top atoms by 0.07 eV on average, or 20% of their mean size (RPBE by 0.06 eV and PBEsol by 0.06 eV), and by 0.1 at most, and had the right sign in 15 of the 15 of 0.2 eV or more. It missed 34 binding energies by 0.20 eV on average, or 0.05% (RPBE by 0.26 eV and PBEsol by 0.27 eV), and by 0.7 at most. In a change of those from one species or surface to another it missed by 0.29 eV, or 23% of the changes' mean size. That met our own marks. It had no case like this one, with such a species on this sort of substrate, so these values' errors may be larger. On the molecules by which we chose the PAW files, r²SCAN's shifts differed on average from those of all-electron PySCF, whose whole core relaxes, by 0.04 eV for N (1%; 8 molecules; 0.02 eV in the final-state part alone), 0.05 eV for C (1%; 10 molecules; 0.03 eV in the final-state part alone) and 0.34 eV for Ru (5%; 3 molecules; 0.07 eV in the final-state part alone). In tests on Al, Cu or Ru, a line moved by 0.02 eV on average and 0.07 at most with the holes twice as far apart, at the same coverage (6 holes, in PBEsol); by 0.01 eV on average and 0.02 at most with a finer k-mesh (6 holes, in PBEsol); by 0.04 eV on average and 0.14 at most with a cutoff of 600 eV and exact projectors (6 holes, in r²SCAN). At the top of a tall species the holes' distance moved one by 0.11 eV. No thicker slab of a metal was tested. No shift of a surface species from a free molecule was checked against measurements, and such a one also has the error of the face's vacuum level. The lines are for this coverage, and include the field of the species in the other cells. In three PBEsol tests outside metals, a quarter of the coverage moved a line by 0.14 to 0.37 eV, or 14 to 27% of the species' change to the vacuum level. A line also depends on its structure: bonds 0.02 Å shorter moved one molecule's Hf 4f by 0.22 eV.", "substrate": {"about": "Its own lines are of a hole in a supercell of 96 atoms of the bulk crystal, at the slab's calculated lattice. The scales' crystals have lattices of their own, so even a pure metal's line can differ a little from the one that sets its scale.", "binding_energy_eV": {"Ru 3d5/2": {"r²SCAN": 279.99, "RPBE": 280.0, "PBEsol": 279.99}}, "clean_face's_work_function_eV": {"r²SCAN": 5.21, "RPBE": 5.02, "PBEsol": 5.3}, "work_function_with_the_species_in_r²SCAN_eV": 4.12}, "lines": [{"line": "N 1s", "atom": "N1", "which_is": "N in HNEtMe, bonded to H and 2 C, and to Ru of the surface", "atoms_like_it_with_itself": 1, "bond_lengths_ang": {"H": [1.02], "C": [1.48, 1.49], "surface Ru": [2.28]}, "height_over_the_clean_face's_outermost_heavy_atom_ang": 1.1, "binding_energy_eV": {"r²SCAN": 399.59, "RPBE": 399.65, "PBEsol": 399.67}, "shifts": [{"from": "free HNEtMe's N bonded to H and 2 C", "eV": {"r²SCAN": 0.16, "RPBE": 0.06, "PBEsol": 0.23}, "initial-state_part_in_r²SCAN_eV": 3.01, "final-state_part_in_r²SCAN_eV": -2.85}], "in_r²SCAN": {"bader_charge_without_and_with_the_hole_e": [-1.12, -1.19], "species'_gain_of_bader_electrons_with_the_hole": 0.38, "correction_for_the_hole's_images_already_included_eV": -0.06}}, {"line": "C 1s", "atom": "C2", "which_is": "C in HNEtMe, bonded to 2 H, N and C", "atoms_like_it_with_itself": 1, "bond_lengths_ang": {"H": [1.09, 1.09], "N": [1.49], "C": [1.52]}, "height_over_the_clean_face's_outermost_heavy_atom_ang": 1.8, "binding_energy_eV": {"r²SCAN": 285.41, "RPBE": 285.44, "PBEsol": 285.37}, "shifts": [{"from": "free HNEtMe's C bonded to 2 H, N and C", "eV": {"r²SCAN": -0.69, "RPBE": -0.8, "PBEsol": -0.69}, "initial-state_part_in_r²SCAN_eV": 1.61, "final-state_part_in_r²SCAN_eV": -2.3}], "in_r²SCAN": {"bader_charge_without_and_with_the_hole_e": [0.36, -0.76], "species'_gain_of_bader_electrons_with_the_hole": 0.34, "correction_for_the_hole's_images_already_included_eV": -0.12}}, {"line": "C 1s", "atom": "C3", "which_is": "C in HNEtMe, bonded to 3 H and N", "atoms_like_it_with_itself": 1, "bond_lengths_ang": {"H": [1.09, 1.09, 1.09], "N": [1.48]}, "height_over_the_clean_face's_outermost_heavy_atom_ang": 1.9, "binding_energy_eV": {"r²SCAN": 285.42, "RPBE": 285.45, "PBEsol": 285.34}, "shifts": [{"from": "free HNEtMe's C bonded to 3 H and N", "eV": {"r²SCAN": -0.68, "RPBE": -0.79, "PBEsol": -0.67}, "initial-state_part_in_r²SCAN_eV": 1.52, "final-state_part_in_r²SCAN_eV": -2.2}], "in_r²SCAN": {"bader_charge_without_and_with_the_hole_e": [0.27, -0.82], "species'_gain_of_bader_electrons_with_the_hole": 0.32, "correction_for_the_hole's_images_already_included_eV": -0.11}}, {"line": "C 1s", "atom": "C4", "which_is": "C in HNEtMe, bonded to 3 H and C", "atoms_like_it_with_itself": 1, "bond_lengths_ang": {"H": [1.09, 1.09, 1.09], "C": [1.52]}, "height_over_the_clean_face's_outermost_heavy_atom_ang": 3.1, "doubt": "With a hole in every cell the work function is under 2 eV, so the species probably draws too many electrons. In one such test, putting the holes twice as far apart cut those by 30%, and the line by 0.11 eV.", "binding_energy_eV": {"r²SCAN": 285.23, "RPBE": 285.38, "PBEsol": 285.22}, "shifts": [{"from": "free HNEtMe's C bonded to 3 H and C", "eV": {"r²SCAN": -0.14, "RPBE": -0.15, "PBEsol": -0.1}, "initial-state_part_in_r²SCAN_eV": 1.45, "final-state_part_in_r²SCAN_eV": -1.59}], "in_r²SCAN": {"bader_charge_without_and_with_the_hole_e": [0.03, -1.1], "species'_gain_of_bader_electrons_with_the_hole": 0.3, "correction_for_the_hole's_images_already_included_eV": -0.31}}, {"line": "Ru 3d5/2", "atom": "Ru5", "which_is": "surface Ru bonded to 9 Ru, and to N of the species", "atoms_like_it_with_itself": 1, "bond_lengths_ang": {"Ru": "2.61 to 2.73", "species N": [2.28]}, "height_over_the_clean_face's_outermost_heavy_atom_ang": -1.1, "binding_energy_eV": {"r²SCAN": 279.67, "RPBE": 279.69, "PBEsol": 279.72}, "shifts": [{"from": "the substrate's own line", "eV": {"r²SCAN": -0.33, "RPBE": -0.31, "PBEsol": -0.27}, "initial-state_part_in_r²SCAN_eV": -0.31, "final-state_part_in_r²SCAN_eV": -0.02}], "in_r²SCAN": {"bader_charge_without_and_with_the_hole_e": [0.13, -0.17], "correction_for_the_hole's_images_already_included_eV": 0.0}}], "agreement_of_the_functionals": {"shifts_whose_sign_they_agree_on": 3, "shifts_whose_sign_they_disagree_on": 0, "other_shifts_within_0.1_eV_of_zero_in_one_or_more": 2, "their_mean_span": "0.10 eV, or 25% of the shifts' mean size"}, "clean_face's_top_atoms'_binding_energies_in_r²SCAN_eV": ["Ru bonded to O and 9 Ru, 1.1 Å deep: 280.10", "Ru bonded to 9 Ru, 1.2 Å deep: 279.49", "Ru bonded to 12 Ru, 3.2 Å deep: 280.20"], "structure": {"about": "In Å, with z along the outward normal. The atoms with lines are numbered, and the rest of the species and the slab's nearest atoms follow.", "cell_ang": [[10.788, 0.0, 0.0], [-5.394, 9.343, 0.0], [0.0, 0.0, 22.0]], "atoms": ["N1 0.00 0.00 0.00", "C2 -1.10 0.74 0.69", "C3 0.23 -1.27 0.72", "C4 -0.61 1.49 1.91", "Ru5 0.00 -0.09 -2.28", "H -1.45 2.01 2.38", "H 0.12 2.25 1.62", "H -0.17 0.84 2.66", "H -1.88 0.02 0.92", "H -1.54 1.46 -0.01", "H 0.84 0.57 0.10", "H -0.60 -1.95 0.51", "H 1.16 -1.72 0.39", "H 0.29 -1.10 1.80", "O 2.74 -1.64 -1.15", "Ru -1.41 2.23 -2.30", "O 0.04 3.03 -1.14", "Ru 0.02 -1.66 -4.36", "Ru -1.35 0.70 -4.37", "Ru 1.38 0.70 -4.36", "O -2.67 -1.64 -1.14", "Ru -1.25 -2.48 -2.29", "Ru -2.70 0.00 -2.29", "Ru 1.30 -2.47 -2.29", "Ru 1.46 2.22 -2.29", "Ru 2.73 0.01 -2.29", "Ru -3.94 2.20 -2.28"]}, "run_times": ["the ground state of a slab in VASP, in PBEsol and then RPBE and then r²SCAN (81 atoms): 2,378 s on 16 vCPUs (Intel Xeon).", "a core hole of a slab in VASP, in PBEsol and then RPBE and then r²SCAN, 5 runs (81 atoms): 1,043 to 2,197 s each on 16 vCPUs (AMD EPYC, Intel Xeon)."]}